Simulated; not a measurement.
{"formula": "Y4Pd2Ga5", "space_group": "P2/m", "property": "electric field gradients and quadrupole couplings", "method": {"name": "r²SCAN", "program": "our DFT code", "known_error": "In our tests on 74 crystals, 83 quadrupole couplings of various elements lay typically 10% from the measured ones, and within 25% four times in five, though small ones can be far off."}, "notes": ["The gradients are for atoms at rest. Vzz is the tensor's principal value of largest size. A coupling is the size of eQVzz/h, for the isotope's tabulated quadrupole moment Q (Stone, IAEA, INDC(NDS)-0833, 2021). A site's number counts its element's sites in the structure's order.", "The gradient at Pd is what is left of large parts that cancel. In our repeats of gradients over 0.3 × 10²¹ V/m² that passed our other checks, our DFT code's and VASP's sizes differed by over a quarter at 3 of 36 sites of Pd and 12 of 55 of Pt."], "caution": "Some of these results are doubtful; see the notes after them.", "structure": {"cell": {"a": 7.098, "b": 3.584, "c": 9.186, "beta": 94.41}, "sites": [["Y", "2m", 0.2452, 0, 0.5615], ["Y", "2m", 0.3216, 0, 0.1234], ["Pd", "2n", 0.4293, 0.5, 0.3564], ["Ga", "1b", 0, 0.5, 0], ["Ga", "2n", 0.0529, 0.5, 0.2991], ["Ga", "2n", 0.3067, 0.5, 0.8407]], "relaxed_in": "r²SCAN", "starting_structure": "a guess, made by putting other elements into a known structure and scaling its cell"}, "values": {"sites": {"Y1": {"Vzz_1e21_V_per_m2": 2.01, "asymmetry": 0.29}, "Y2": {"Vzz_1e21_V_per_m2": 2.9, "asymmetry": 0.07}, "Pd": {"Vzz_1e21_V_per_m2": 14.8, "asymmetry": 0.18, "isotope": "105Pd", "quadrupole_coupling_size_MHz": 236, "highest_NQR_line_MHz": 70.3}, "Ga1": {"Vzz_1e21_V_per_m2": -8.08, "asymmetry": 0.39, "Vzz_axis": "at 64° to its shortest bond (to Ga)", "isotope": "69Ga", "quadrupole_coupling_size_MHz": 33.4, "highest_NQR_line_MHz": 17.1}, "Ga2": {"Vzz_1e21_V_per_m2": -7.43, "asymmetry": 0.48, "Vzz_axis": "at 24° to its shortest bond (to Pd)", "isotope": "69Ga", "quadrupole_coupling_size_MHz": 30.7, "highest_NQR_line_MHz": 15.9}, "Ga3": {"Vzz_1e21_V_per_m2": -5.68, "asymmetry": 0.63, "Vzz_axis": "along c", "isotope": "69Ga", "quadrupole_coupling_size_MHz": 23.5, "highest_NQR_line_MHz": 12.5}}}, "ground_state": {"method": "r²SCAN", "program": "our DFT code", "energy_above_hull_meV_per_atom": 157, "magnetic_order": "none"}, "notes_on_the_results": {"notes": ["By Löwdin's projections, Ga1's p orbital along the axis of Vzz holds 0.85 electrons, and the two across it 0.66 each on average; Ga2's p orbital along the axis of Vzz holds 0.88 electrons, and the two across it 0.71 each on average; Ga3's p orbital along the axis of Vzz holds 0.86 electrons, and the two across it 0.72 each on average. These counts move charge from anions to cations, so they compare only between sites with like neighbours, and to about 0.03 electron. In our tests an imbalance of under 0.2 electron followed the gradient poorly.", "At Y1, Y2 and Pd, a coarser mesh of k-points may change the gradient by up to a quarter, or by 0.04 × 10²¹ V/m² where it is small."]}, "run_times": {"this_property": ["Our DFT code, r²SCAN single point with electric field gradients, 2 runs (11 atoms): 15 s (378 k-points) and 21 s (792 k-points) on 16 vCPUs.", "Our DFT code, r²SCAN single point (11 atoms, 378 k-points): 20 s on 16 vCPUs (AMD EPYC).", "Together these used 15 vCPU-minutes."]}}